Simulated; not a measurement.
{"formula": "Li2VHO2", "space_group": "P-3m1", "property": "effective masses", "method": {"name": "r²SCAN without spin–orbit coupling or phonons, as the bare bands' conductivity masses, averaged over each edge's carriers at 300 K", "program": "The DFT code and BoltzTraP2 26.3.1"}, "notes": ["A carrier's mass is the harmonic mean over directions.", "The distance to the next band is the least at one k-point, among the states within 0.1 eV of the edge.", "The masses are averaged over magnetic domains.", "The moments are held in their order, which a real crystal may have lost at 300 K. Another order, even of nearly the same energy, can halve or double a heavy mass.", "Values are capped at 50 mₑ. A heavier mass is only rough, and the interpolation's noise can make it far too light.", "The remaining notes are on the crystal's structure and ground state.", "r²SCAN can choose the wrong magnetic order, or give one to a crystal that really has none."], "caution": "Some of these results are doubtful; see the notes after them.", "values": {"electron_mass_mₑ": 6.4, "electron_masses_by_direction_mₑ": {"in the ab plane": 4.5, "along c": 46}, "electron_density_of_states_mass_mₑ": 9.9, "effective_density_of_conduction_states_at_300_K_per_cm3": 7.8e+20, "distance_to_the_next_conduction_band_of_its_spin_eV": 0.85, "hole_mass_mₑ": 2.3, "hole_masses_by_direction_mₑ": {"in the ab plane": 1.6, "along c": "over 50"}, "hole_density_of_states_mass_mₑ": 11, "effective_density_of_valence_states_at_300_K_per_cm3": 9.4e+20, "distance_to_the_next_valence_band_of_its_spin_eV": 0.06}, "structure": {"cell": {"a": 2.883, "c": 7.195}, "sites": [["Li", "2d", "1/3", "2/3", 0.3377], ["V", "1a", 0, 0, 0], ["O", "2d", "1/3", "2/3", 0.842], ["H", "1b", 0, 0, 0.5]], "relaxed_in": "r²SCAN", "starting_structure": "a calculated one, made by putting other elements into a structure from the Materials Project or the Crystallography Open Database and relaxing it with the learned potential PET-OMat"}, "ground_state": {"method": "r²SCAN", "program": "dft", "energy_above_hull_meV_per_atom": 27, "magnetic_order": "antiferromagnetic"}, "notes_on_the_results": {"notes": ["Holes: 1.57 mₑ in the ab plane and 100 along c, with a harmonic mean of 2.34. Their density-of-states mass, with all bands and valleys, is 11.2 mₑ. At the edge's own wavevector, the next band of its spin lies 0.48 eV lower. Among the states within 0.1 eV of the edge, that vertical distance falls to about 0.06 eV.", "The gap of these bands, 0.57 eV, is well under HSE06's, 2.52, but HSE06 can overstate the gaps of such compounds, so either may be the nearer.", "The real crystal may be a metal, without these band edges.", "The magnetic cell is twice as large as the crystal's primitive cell. That folds the bands, so the next band can be the same one, brought from another wavevector.", "The remaining notes are on the crystal's structure and ground state.", "In its magnetic order, a distortion strains the crystal by up to 0.8% and shifts atoms by up to 0.02 Å, which is averaged out in the structure that is given.", "Without a U, the gap in r²SCAN of a compound with moments on an open d shell can be several times too narrow."], "on_the_method": {"known_error": "We have no test on magnets or on bands as narrow as its electrons', whose masses depend strongly on the functional, and whose real carriers often hop as small polarons."}}, "run_times": {"this_property": ["r²SCAN single point with band energies, 6 runs (12 atoms, 405 k-points, spin-polarised): from 6 s (bands at 1 k-point) to 12 s (bands at 320 k-points) on 16 vCPUs (Intel Xeon), summing to 60 s.", "BoltzTraP2, band interpolation and Boltzmann transport (12 atoms, 6 bands, 672 irreducible k-points): 12 s on 4 vCPUs (Intel Xeon).", "Together these used 17 vCPU-minutes."]}}